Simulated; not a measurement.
{"formula": "CaMgO2", "space_group": "Pnma", "property": "Seebeck coefficient against doping and temperature", "of": {"carriers": "electrons"}, "method": {"name": "Boltzmann equation at a constant relaxation time, on r²SCAN's bands with spin–orbit coupling", "program": "The DFT code and BoltzTraP2 26.3.1", "known_error": "In our only tests with gaps over 1 eV in r²SCAN, on three oxides and TiCoSb, whose gaps reach 2.2 eV, it fell short of all 14 measured coefficients, typically by a third. Our checks add no k-points between the lines that a note describes, so a value can occasionally be off by several times what they show, above all where many bands cross near an edge, as in a supercell."}, "notes": ["Each mass is that of one parabolic band with as many electrons and the same conductivity or Seebeck coefficient.", "The values without an axis are for grains of all orientations side by side.", "While one sign of carrier conducts, the coefficient depends on how the relaxation time changes with energy, and not on its length. The second set of values has scattering in proportion to the density of states, which in doped crystals missed measurements by more, nearly always falling short, and sometimes had the wrong sign.", "Doping only moves the Fermi level in the static crystal's bands, which is crude at 10²¹ per cm³. Phonon drag and polarons are left out, and whether the crystal can be so doped or so heated isn't calculated.", "The remaining notes are on the crystal's structure and ground state.", "The gap in r²SCAN is typically 20 to 30% too narrow, by our tests."], "structure": {"cell": {"a": 5.503, "b": 3.222, "c": 10.611}, "sites": [["Ca", "4c", 0.095, 0.25, 0.1413], ["Mg", "4c", 0.4057, 0.25, 0.8918], ["O", "4c", 0.1436, 0.25, 0.7526], ["O", "4c", 0.223, 0.25, 0.4856]], "relaxed_in": "r²SCAN", "starting_structure": "a calculated one from the Open Quantum Materials Database"}, "values": {"net_doping_per_cm3": [1e+18, 1e+19, 1e+20, 1e+21], "seebeck_coefficient_microvolt_per_K": {"300 K": [-390, -201, -66, -28], "600 K": [-490, -296, -136, -55], "900 K": [-563, -368, -194, -80]}, "seebeck_coefficient_with_scattering_by_density_of_states_microvolt_per_K": {"300 K": [-343, -157, -26, -22], "600 K": [-426, -232, -59, -31], "900 K": [-479, -282, -101, -36]}, "seebeck_coefficient_by_axis_microvolt_per_K": {"a": {"300 K": [-391, -201, -67, -32], "600 K": [-492, -298, -138, -60], "900 K": [-568, -372, -199, -85]}, "b": {"300 K": [-392, -203, -70, -34], "600 K": [-497, -303, -146, -64], "900 K": [-578, -382, -210, -91]}, "c": {"300 K": [-387, -197, -59, 11], "600 K": [-477, -282, -112, 7], "900 K": [-532, -335, -152, -6]}}, "conductivity_over_relaxation_time_1e18_per_ohm_m_s": {"300 K": [0.062, 0.61, 5.5, 33], "600 K": [0.057, 0.56, 5.1, 32], "900 K": [0.051, 0.5, 4.6, 32]}, "conductivity_over_relaxation_time_by_axis_1e18_per_ohm_m_s": {"a": {"300 K": [0.059, 0.58, 5.4, 35], "600 K": [0.055, 0.55, 5.0, 34], "900 K": [0.049, 0.49, 4.6, 34]}, "b": {"300 K": [0.074, 0.74, 6.9, 53], "600 K": [0.071, 0.7, 6.6, 52], "900 K": [0.066, 0.65, 6.2, 52]}, "c": {"300 K": [0.052, 0.51, 4.3, 10], "600 K": [0.045, 0.45, 3.7, 10], "900 K": [0.036, 0.36, 3.0, 9.5]}}, "fermi_level_above_the_conduction_band_bottom_eV": {"300 K": [-0.05, 0.02, 0.16, 0.44], "600 K": [-0.16, -0.04, 0.13, 0.44], "900 K": [-0.3, -0.12, 0.09, 0.42]}, "conductivity_mass_in_electron_masses": {"300 K": [0.46, 0.46, 0.51, 0.86], "600 K": [0.49, 0.5, 0.55, 0.87], "900 K": [0.56, 0.56, 0.61, 0.89]}, "seebeck_mass_in_electron_masses": {"300 K": [0.45, 0.45, 0.49, 0.95], "600 K": [0.49, 0.49, 0.57, 0.93], "900 K": [0.57, 0.58, 0.65, 0.93]}, "highest_power_factor_over_relaxation_time_1e10_W_per_m_K2_s": {"300 K": 3.6, "600 K": 12, "900 K": 22}, "doping_at_that_power_factor_per_cm3": {"300 K": 4e+20, "600 K": 4e+20, "900 K": 5e+20}, "seebeck_coefficient_at_that_power_factor_microvolt_per_K": {"300 K": -46, "600 K": -82, "900 K": -110}, "with_a_coefficient_of_at_least_100_microvolt_per_K": {"highest_power_factor_over_relaxation_time_1e10_W_per_m_K2_s": {"300 K": 2.8, "600 K": 11}, "doping_at_that_power_factor_per_cm3": {"300 K": 3e+19, "600 K": 3e+20}, "seebeck_coefficient_at_that_power_factor_microvolt_per_K": {"300 K": -133, "600 K": -100}}, "gap_of_these_bands_eV": 4.07}, "ground_state": {"method": "r²SCAN", "program": "dft", "energy_above_hull_meV_per_atom": 102, "magnetic_order": "none"}, "notes_on_the_results": {"notes": ["The bands have a gap of 4.07 eV, against a gap of 4.07 eV without spin–orbit coupling.", "Within 0.3 eV of their bottom, the conduction bands have minima at Γ (one valley) and at Γ (one valley, 0.23 eV higher).", "The sums count the calculated bands' states within 1.2 eV of the band edges, with BoltzTraP2's limit on the Fermi function's argument (fd._FD_XMAX) set to 60. For the second set, our script finds the mean squared velocity at each energy in bins of 0.005 meV, on up to eight randomly shifted k-meshes.", "BoltzTraP2 interpolated the bands from 487 k-points that symmetry leaves distinct, and misses further points near the edges by about 1 meV. The crystal's lattice planes lie up to 10.6 Å apart, so each k-point near a band edge was put on a line of 12 across the zone, at right angles to those planes. As a check, the sums were repeated with lines of half as many, and with a Fourier series that is smoother from one line to the next, each time with other random shifts. That changes the given tables of Seebeck coefficients and conductivities by 1% or less, with a coefficient's size taken as at least 86 μV/K and at most 500.", "The highest power factor is sought among the dopings of 10¹⁷ to 10²¹ per cm³ that give the coefficient the carriers' own sign, and leave the Fermi level within 0.5 eV of the gap. At 300 and 600 K its coefficient is under 100 μV/K in size, so the carriers' own conduction of heat would leave a poor thermoelectric."]}, "run_times": {"this_property": ["r²SCAN+SOC single point with band energies, 3 runs (16 atoms, 60 k-points): from 26 s (bands at 50 k-points) to 49 s (bands at 139 k-points) on 16 vCPUs (Intel Xeon), summing to 2.0 min.", "r²SCAN+SOC single point with band energies (16 atoms, 60 k-points, bands at 211 k-points): 1.8 min on 16 vCPUs (Intel Xeon).", "BoltzTraP2, band interpolation and Boltzmann transport, 3 runs (16 atoms, 12 bands): from 14 s (328 irreducible k-points) to 17 s (487 irreducible k-points) on 4 vCPUs (AMD EPYC), summing to 46 s.", "BoltzTraP2, band interpolation and search for valleys (16 atoms, 12 bands, 282 irreducible k-points): 3 s on 4 vCPUs (Intel Xeon).", "Together these used 65 vCPU-minutes."]}}